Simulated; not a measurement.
{"formula": "LaNbRh2Bi2", "space_group": "Pmn2_1", "property": "band gap", "method": {"name": "HSE06, without phonons or spin–orbit coupling, but for the values that name the coupling", "program": "dft", "known_error": "In our tests on 13 compounds of Ru, Rh or Os without moments, to which it gave under 2.3 eV, HSE06's gap was always wider than the measured one, by 0.35 eV on average."}, "notes": ["HSE06's band edges were sought on its k-mesh, at points where the ground state's bands lie at or near their edges, and where its own levels pointed to a narrower gap. So a place that symmetry doesn't fix is usually taken from those bands, and is only rough.", "The change that spin–orbit coupling makes to the gap is from HSE06 made self-consistent with it.", "Coordinates of k are in the reciprocal axes of the conventional cell."], "values": {"band_gap_eV": 1.04, "gap_type": "indirect", "valence_top_at": "near k = (0, 0.33, 0)", "conduction_bottom_at": "near k = (0, 0, 0.44)", "least_direct_gap_eV": 1.16, "least_direct_gap_at": "Γ", "band_gap_with_spin_orbit_eV": 0.95, "least_direct_gap_with_spin_orbit_eV": 1.04}, "structure": {"cell": {"a": 4.607, "b": 9.353, "c": 6.61}, "sites": [["La", "2a", 0, 0.1225, 0], ["Nb", "2a", 0, 0.6157, 0.0229], ["Rh", "2a", 0, 0.3969, 0.2805], ["Rh", "2a", 0, 0.8326, 0.2287], ["Bi", "2a", 0, 0.1408, 0.4958], ["Bi", "2a", 0, 0.6195, 0.5364]], "relaxed_in": "r²SCAN", "starting_structure": "a calculated one from the Open Quantum Materials Database"}, "ground_state": {"method": "r²SCAN", "program": "dft", "energy_above_hull_meV_per_atom": 67, "band_gap_eV": 0.74, "band_gap_with_spin_orbit_eV": 0.69, "magnetic_order": "none"}, "notes_on_the_results": {"notes": ["The coupling changes the ground state's gap by at most a third, and on average narrows its direct gaps by under a third of the least one, so the bands are taken not to be inverted by it."]}, "run_times": {"this_property": ["HSE06 single point with band energies, 3 runs (12 atoms): from 29 s (16 k-points, bands at 8 k-points) to 51 s (45 k-points, bands at 11 k-points) on 16 vCPUs (Intel Xeon), summing to 2.0 min.", "HSE06+SOC single point with band energies (12 atoms, 45 k-points, bands at 3 k-points): 7.0 min on 32 vCPUs (Intel Xeon).", "Together these used 4.3 vCPU-hours."]}}